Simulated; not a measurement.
{"formula": "Sc3Ag2Zn7", "space_group": "R-3m", "property": "electric field gradients and quadrupole couplings", "method": {"name": "r²SCAN", "program": "dft", "known_error": "In our tests on 74 crystals, 83 quadrupole couplings of various elements lay typically 10% from the measured ones, and within 25% four times in five, though small ones can be far off."}, "notes": ["The gradients are for atoms at rest. Vzz is the tensor's principal value of largest size. A coupling is the size of eQVzz/h, for the isotope's tabulated quadrupole moment Q (Stone, IAEA, INDC(NDS)-0833, 2021). A site's number counts its element's sites in the structure's order."], "caution": "Some of these results are doubtful; see the notes after them.", "values": {"sites": {"Sc1": {"Vzz_1e21_V_per_m2": 1.86, "asymmetry": 0.0, "Vzz_axis": "along c", "isotope": "45Sc", "quadrupole_coupling_size_MHz": 9.87, "highest_NQR_line_MHz": 2.12}, "Sc2": {"Vzz_1e21_V_per_m2": 0.43, "asymmetry": 0.0, "Vzz_axis": "along c", "isotope": "45Sc", "quadrupole_coupling_size_MHz": 2.29, "highest_NQR_line_MHz": 0.49}, "Ag": {"Vzz_1e21_V_per_m2": -2.65, "asymmetry": 0.0}, "Zn1": {"Vzz_1e21_V_per_m2": 1.67, "asymmetry": 0.0, "isotope": "67Zn", "quadrupole_coupling_size_MHz": 4.92, "highest_NQR_line_MHz": 1.48}, "Zn2": {"Vzz_1e21_V_per_m2": -1.24, "asymmetry": 0.95, "isotope": "67Zn", "quadrupole_coupling_size_MHz": 3.66, "highest_NQR_line_MHz": 0.976}}}, "structure": {"cell": {"a": 5.223, "c": 25.497}, "sites": [["Sc", "3a", 0, 0, 0], ["Sc", "6c", 0, 0, 0.143], ["Ag", "6c", 0, 0, 0.3348], ["Zn", "3b", 0, 0, 0.5], ["Zn", "18h", 0.1631, 0.8369, 0.2468]], "relaxed_in": "r²SCAN", "starting_structure": "a calculated one from the Alexandria database"}, "ground_state": {"method": "r²SCAN", "program": "dft", "energy_above_hull_meV_per_atom": 40, "magnetic_order": "none"}, "notes_on_the_results": {"notes": ["At Ag, Zn1 and Zn2, a coarser mesh of k-points may change the gradient by up to a quarter, or by 0.04 × 10²¹ V/m² where it is small.", "Where the asymmetry is near 1, Vzz's sign and axis say little."]}, "run_times": {"this_property": ["r²SCAN single point with electric field gradients (12 atoms, 864 k-points): 13 s on 16 vCPUs (AMD EPYC).", "r²SCAN single point with electric field gradients (12 atoms, 500 k-points): 26 s on 4 vCPUs (AMD EPYC).", "Together these used 5.2 vCPU-minutes."]}}